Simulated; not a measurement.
{"film": "amorphous Ga–Zn oxide (Ga:Zn = 1:2)", "defect": "one added H", "method": "Plane-wave PAW DFT in VASP 6.6.1, with the potentials In_d, Ga_d_GW, Zn, O and H, at 450 eV, in a periodic amorphous cell of about 72 metal atoms, made self-consistent at the one k-point (¼, ¼, ¼). Each run begins with a rough one in PBEsol, which in a charged cell gives a BRMIX warning, as it starts from neutral atoms. Every run is a single point at a structure that r²SCAN relaxed in our DFT code, in a cell that a learned potential had quenched. A defect's structure is a minimum from a search about one site. It needn't be the lowest there, nor its charge the stable one. The cell has one defect for about 100 O, and a uniform background cancels any charge. Its O are matched to the perfect film's by the least movement, which also names any vacant site, and a distance from the defect is from the nearest of that site and its H. r²SCAN and LAK are meta-GGAs, and HSE06 is a screened hybrid. A shift is a core electron's binding energy, as XPS sees it, less its element's mean in the perfect cell. An initial-state shift has no hole, and is that of the depth of r²SCAN's 1s level, for the metals too. A shift with the hole comes from the cost in total energy of taking an electron from one atom's O 1s, In 3d, Ga 2p or Zn 2p shell and out of the cell, while the valence electrons relax, without spin, and the atoms and the other core electrons are held. That cost less the 1s level's depth is set against its mean over eight O, or two atoms of that metal, drawn at random from the perfect cell, and the difference is added to the initial-state shift. A defect's cell is aligned with the perfect one on the levels of the half of the atoms that lie furthest from the defect. The atoms described are any hydroxyl's O, the nearest metal to any H on metal and, where electrons are trapped, the nearby metal or pair of metals whose spheres gain most s electrons in r²SCAN. Beside an H, those must also match the metals that hold the electrons in our DFT code. If that leaves no O or no metal, the most changed one is added, which is that within 4 Å whose 1s level the defect moves most, up or down. In, Ga and Zn count as bonded to O within 2.65, 2.35 and 2.5 Å, and to H within 2.45, 2.2 and 2.25, and H to O within 1.3.", "film's_making": "The film is modelled by 7 cubic, periodic and stoichiometric cells of 156 atoms, with no surface and no hydrogen of their own. A learned potential cooled each from a melt, at 30 K/ps from 1,900 to 700 K, at no pressure. Most compositions were cooled more slowly, but those like this one then tend to crystallise. 1 more of this film's cells was dropped for beginning to crystallise. r²SCAN relaxed the cells to zero pressure, though a cube keeps a shear stress of about 1 GPa, and aged them: it put a vacancy (neutral, and +2) or a proton at each O, or a hydride beside each metal atom, relaxed, undid that and relaxed again, and kept any form that was over 0.04 eV lower with no O–O or metal–metal bond. A wider search can still find lower ones. A sputtered or ALD film isn't made so, and its structure may differ.", "known_errors": "An initial-state shift can have the wrong sign beside a defect: in our first 450 or so defects, r²SCAN's hole added 0.4 to 1.0 eV at a hydroxyl, and took 0.3 to 1.0 eV from a metal with trapped electrons, 0.2 ± 0.1 from a hydride's metal and 0.1 ± 0.2 from an O beside a vacancy. Beside a charged defect that was alone, with no free carriers, the shifts would be roughly 0.2 eV higher for each positive charge and lower for each negative one, which can be 100% of them, and that isn't added. The few drawn atoms leave the zero of the shifts with a hole unsure by about 0.04 eV, or 8% of a shift of 0.5 eV. In five defects' cells, a cutoff of 600 eV or four k-points moved r²SCAN's shifts by at most 0.01 eV, or 2% of their mean size. Between gases, such shifts were within about 5% of those of PySCF with all electrons, though each metal had only two or three gases. No larger cell was tried, and no second code has repeated a film.", "lab_check": "Against hydroxyls' measured O 1s shifts in eight crystalline hydroxides and oxyhydroxides, r²SCAN's were 14% (0.16 eV) off on average, mostly too small, which passes our bar of 25%. LAK's and HSE06's were 12% off. In amorphous InGaZnO₄, ZnGa₂O₄ and ZnAl₂O₄, seven separations of O 1s from a metal's line, less the same in that metal's own oxide, were 92% (0.23 eV) off in r²SCAN, which misses that bar, though the sources themselves scatter by 0.1 to 0.3 eV. The shifts of metal–metal bonds in GaSe and InSe had the right sign and were 33% too small, but are too few for a test. No shift at a vacancy or a hydride was checked.", "series": "XPS shifts: added H atoms in amorphous Ga–Zn oxide (Ga:Zn = 1:2)", "cell": {"name": "cell 2, site 95", "atoms_with_no_defect": "Ga24 Zn48 O84", "side_Å": 12.45, "film's_density_g/cm³": 5.14}, "charge": "−1", "hydrogen_is": "H on metal", "atoms_within_4_Å_of_the_defect_or_described_below,_by_their_numbers_in_this_cell,_xyz_in_Å": "H 156: 0.00 0.00 0.00; Zn 56: -0.03 -0.83 1.47; Zn 49: -1.32 1.07 0.26; O 72: 0.14 -1.98 -1.59; O 123: -1.09 0.67 2.25; O 99: -2.37 -0.15 -1.04; Zn 69: 1.86 -1.14 -1.44; Ga 18: -1.11 -0.79 -2.25; O 95: 2.51 0.46 -0.69; O 92: -0.67 2.51 -0.94; O 149: 1.79 -1.47 1.58; O 121: -1.15 -2.50 1.48; O 89: 1.14 2.69 1.50; O 98: -0.40 0.64 -3.27; Zn 34: -0.69 -3.29 -0.30; Ga 11: 0.64 3.46 -0.07; Ga 3: 3.54 0.46 0.80; Zn 41: -0.40 2.36 2.83; O 107: -3.20 1.95 0.88; Ga 0: -0.94 2.46 -2.86", "about_this_form": ["This form came from a search for H on metal, which usually isn't the lowest at this charge: in r²SCAN a hydroxyl beside a metal–metal bond is often lower."], "atoms": [{"line": "O 1s of atom 123", "is": "the most changed O within 4 Å", "neighbours_(and_how_many_O_each_metal_has)": "Zn at 1.92 Å (4 O), Zn at 1.99 Å (3 O), Zn at 1.99 Å (5 O), Zn at 2.04 Å (4 O)", "from_the_defect_Å": 2.59, "in_the_perfect_film": "Zn at 1.91 Å (4 O), Zn at 1.92 Å (4 O), Zn at 1.96 Å (4 O), Zn at 2.15 Å (5 O)", "moved_from_there_Å": 0.21, "initial-state_shift_in_r²SCAN_eV": -0.54, "of_which_the_change_from_the_perfect_film_eV": -0.63, "shift_with_the_hole_eV": {"r²SCAN": -0.69, "LAK": -0.74, "HSE06": -0.74}}, {"line": "Zn 2p of atom 56", "is": "the nearest metal to an H on metal", "neighbours": "O at 1.94, 1.99 and 2.01 Å; H at 1.69 Å; nearest metal Zn at 2.59 Å", "from_the_defect_Å": 1.69, "in_the_perfect_film": "O at 1.91, 1.92, 1.95 and 2.12 Å; nearest metal Zn at 2.75 Å", "moved_from_there_Å": 0.5, "initial-state_shift_in_r²SCAN_eV": -0.04, "of_which_the_change_from_the_perfect_film_eV": -0.08, "shift_with_the_hole_eV": {"r²SCAN": -0.37, "LAK": -0.42, "HSE06": -0.41}}], "other_atoms_within_4_Å": {"columns": "the atom (and its neighbours), its distance from the defect in Å, its initial-state shift in r²SCAN, and the change in that from the perfect film, in eV", "rows": ["Zn 49 (4 O and 1 H, was 4 O) 1.72 0.13 -0.16", "O 72 (GaZn2) 2.54 -0.12 -0.03", "O 99 (Ga2Zn) 2.60 0.27 -0.24", "Zn 69 (4 O) 2.62 0.19 0.13", "Ga 18 (4 O) 2.63 0.07 -0.02", "O 95 (GaZn2) 2.65 -0.57 -0.05", "O 92 (Ga2Zn) 2.76 -0.04 -0.26", "O 149 (GaZn2) 2.81 -0.24 -0.19", "O 121 (Zn4) 3.12 0.20 -0.11", "O 89 (Ga2Zn) 3.29 -0.23 -0.01", "O 98 (Ga2Zn) 3.35 0.31 -0.07", "Zn 34 (4 O) 3.37 0.07 0.04", "Ga 11 (4 O) 3.51 -0.01 -0.07", "Ga 3 (4 O) 3.66 -0.25 0.01", "Zn 41 (4 O) 3.71 -0.09 -0.15", "O 107 (GaZn3) 3.85 0.38 -0.12", "Ga 0 (5 O) 3.88 0.42 -0.03"]}, "initial-state_shifts_in_r²SCAN_of_the_cell's_84_O": {"mean_change_from_the_perfect_film_of_the_10_within_4_Å_eV": -0.17, "greatest_eV": {"here": 0.82, "at_the_same_sites_in_the_perfect_film": 0.9}, "number_over_+0.8_eV": {"here": 1, "at_the_same_sites_in_the_perfect_film": 3}}, "rough_addition_to_the_shifts_beside_the_defect_if_it_were_alone,_with_no_background_or_free_carriers,_as_a_point_charge_in_the_film's_calculated_static_permittivity_eV": -0.25, "mean_seconds_for_one_hole_on_16_vCPUs,_with_the_last_two_starting_from_r²SCAN's_orbitals": {"the start in PBEsol": 199, "r²SCAN": 280, "LAK": 379, "HSE06": 2253}, "run_times": ["r²SCAN ground state, with core levels and field gradients, in VASP, 2 runs (156 to 157 atoms): 415 to 499 s each on 16 vCPUs (Intel Xeon).", "single points with a core hole in r²SCAN, then LAK, then HSE06, in VASP, 2 runs (157 atoms): 2,948 to 3,277 s each on 16 vCPUs (AMD EPYC).", "LAK ground state, with core levels and field gradients, in VASP (157 atoms): 490 s on 16 vCPUs (Intel Xeon).", "HSE06 ground state, with core levels and field gradients, in VASP (157 atoms): 3,783 s on 16 vCPUs (AMD EPYC)."]}